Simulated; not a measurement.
{"formula": "CeZrN2Te", "space_group": "P2_1/m", "property": "effective masses", "method": {"name": "r²SCAN without spin–orbit coupling or phonons, as the bare bands' conductivity masses, averaged over each edge's carriers at 300 K", "program": "The DFT code and BoltzTraP2 26.3.1"}, "notes": ["A carrier's mass is the harmonic mean over directions.", "The distance to the next band is the least at one k-point, among the states within 0.1 eV of the edge.", "Spin–orbit coupling on its heavy atoms can change the masses markedly.", "Coordinates of k are in the reciprocal axes of the conventional cell."], "caution": "Some of these results are doubtful; see the notes after them.", "values": {"electron_mass_mₑ": 14, "electron_masses_by_direction_mₑ": {"at 3° from the normal to the bc plane": 8.2, "at 3° from c": 17, "along b": 31}, "electron_density_of_states_mass_mₑ": 18, "effective_density_of_conduction_states_at_300_K_per_cm3": 1.9e+21, "conduction_bottom_at": "near k = (0, 0.3, 0)", "distance_to_the_next_conduction_band_eV": 0.0, "hole_mass_mₑ": 0.61, "hole_masses_by_direction_mₑ": {"along b": 0.27, "at 17° from [101]": 1.2, "at 10° from [10−1]": 2.3}, "hole_density_of_states_mass_mₑ": 0.9, "effective_density_of_valence_states_at_300_K_per_cm3": 2.1e+19, "valence_top_at": "zone-boundary point k = (0.5, 0, −0.5)", "distance_to_the_next_valence_band_eV": 0.55}, "structure": {"cell": {"a": 6.821, "b": 4.037, "c": 7.677, "beta": 108.51}, "sites": [["Ce", "2e", 0.1729, 0.25, 0.4249], ["Zr", "2e", 0.1377, 0.25, 0.9134], ["N", "2e", 0.9819, 0.25, 0.6255], ["N", "2e", 0.9894, 0.25, 0.1154], ["Te", "2e", 0.5424, 0.25, 0.2357]], "relaxed_in": "r²SCAN", "starting_structure": "a calculated one from the Alexandria database"}, "ground_state": {"method": "r²SCAN", "program": "dft", "energy_above_hull_meV_per_atom": 21, "magnetic_order": "none"}, "notes_on_the_results": {"notes": ["HSE06 puts the conduction bottom at zone-boundary point k = (0, 0.5, 0), so the electrons' masses may differ from these.", "The gap of these bands, 0.49 eV, is well under HSE06's with spin–orbit coupling, 1.05, so a light band's mass is probably too light.", "The conduction band may be cerium's 4f, which r²SCAN misplaces.", "The remaining notes are on the crystal's structure and ground state.", "In r²SCAN, a gap as narrow as this crystal's is often half the real one, or less."], "on_the_method": {"known_error": "We have no test on bands as narrow as its electrons', whose masses depend strongly on the functional, and whose real carriers often hop as small polarons."}}, "run_times": {"this_property": ["r²SCAN single point with band energies, 5 runs (10 atoms, 120 k-points): from 5 s (bands at 78 k-points) to 9 s (bands at 320 k-points) on 16 vCPUs (AMD EPYC), summing to 35 s.", "r²SCAN single point with band energies (10 atoms, 120 k-points, bands at 1 k-point): 17 s on 4 vCPUs (Intel Xeon).", "BoltzTraP2, band interpolation and Boltzmann transport (10 atoms, 14 bands, 585 irreducible k-points): 10 s on 4 vCPUs (AMD EPYC).", "Together these used 11 vCPU-minutes."]}}